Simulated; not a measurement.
{"formula": "Ba3Al2Sn3", "space_group": "Cmcm", "property": "optical response and colour of a metal", "method": {"name": "r²SCAN", "program": "dft", "known_error": "In our tests on 21 metals, its reflectance near 633 nm missed the measured one by 4 percentage points in the median, but by 19 to 28 in copper, TiN and AuAl₂, and in an earlier test by 38 in VN."}, "notes": ["The spectrum is that of independent particles, without local fields or spin–orbit coupling. The free electrons' damping isn't calculated, but taken as 0.1 eV. The transitions between bands are smeared by 0.1 eV, and their lifetimes, which would smooth peaks and dips, are left out.", "A reflectance is a flat surface's at normal incidence, and the colour is that of its mirror reflection in daylight. They and ε are means over polarisations. The film is free-standing and has that mean ε, and the sunlight is AM1.5G. The sphere is far smaller than the wavelength, and a value for a range is a mean over photon energy.", "The lowest plasmon is taken as the first energy at which ε₁ rises through zero with an ε₂ under 2, or under 5 if that zero is sharp. The strongest peak of energy loss can lie far higher. Over 8 eV ε₁ often grazes zero, so the plasmon can be many eV wide, and another zero could have counted. Its energy hasn't been tested against measurement."], "values": {"unscreened_plasma_energy_of_free_electrons_eV": 1.64, "least_unscreened_plasma_energy_over_polarisations_eV": 1.08, "polarisation_of_plasmon_and_onset": "along a", "lowest_plasmon_eV": 10.79, "interband_onset_eV": null, "reflectance_percent": {"450 nm": 53, "550 nm": 48, "633 nm": 48, "650 nm": 47}, "permittivity_at_633_nm": {"ε1": 11, "ε2": 19}, "interband_ε2": {"0.5 eV": 22, "0.75 eV": 17, "1 eV": 15, "1.25 eV": 15, "1.5 eV": 15, "2 eV": 19, "3 eV": 17, "5 eV": 5.1}, "colour_CIELAB": {"L*": 75, "a*": 1, "b*": -4, "C*": 5}, "sunlight_absorbed_by_an_opaque_piece_percent": 52, "daylight_through_a_10_nm_film_percent": 23, "width_of_hyperbolic_range_eV": 0.0, "absorption_of_a_small_sphere_in_water_um2_per_um3": {"400 to 700 nm": 11, "700 to 1350 nm": 4.3}, "mean_interband_ε2_from_800_to_2500_nm": 16}, "structure": {"cell": {"a": 4.905, "b": 13.201, "c": 16.386}, "sites": [["Ba", "4c", 0, 0.1495, 0.25], ["Ba", "8f", 0, 0.431, 0.1037], ["Al", "8f", 0, 0.264, 0.6], ["Sn", "4c", 0, 0.8486, 0.25], ["Sn", "8f", 0, 0.1505, 0.0452]], "relaxed_in": "r²SCAN", "starting_structure": "a calculated one from the Alexandria database"}, "ground_state": {"method": "r²SCAN", "program": "dft", "energy_above_hull_meV_per_atom": 35, "magnetic_order": "none"}, "notes_on_the_results": {"notes": ["The free electrons' plasma energy is 1.64 eV (2.2 along a, 1.1 along b and 1.4 along c). The plasmon is given for light polarised along a, where the crystal conducts best. That polarisation's ε₁ first rises through zero at 0.72 eV, but with an ε₂ of 26 that is too damped to count as a plasmon. The lowest zero that is sharp, or has little loss, is the plasmon at 10.79 eV.", "Up to 8 eV, the mean ε₂ of the transitions between bands has a local peak of 20 at 2.7 eV. For light polarised along a, the ε₂ of the transitions between bands is already over 1 at 0.3 eV, the lowest energy that is looked at, so no onset is given. A clear window, in which it stays under 1 just above the plasmon, is looked for only where the plasmon lies under 5 eV.", "At 633 nm, depending on the polarisation, it reflects 50% along a, 42% along b and 50% along c, a contrast of 8 points.", "The absorption of a small sphere of it in water has no strong, clear peak between 0.5 and 5 eV, but rises to 105 μm² per μm³ by 5 eV. The sphere's plasmon needs ε₁ near −3.5 and a small ε₂.", "From 2.65 eV to 3.32 eV, ε₁ is negative for one polarisation and positive for another, and that is the widest of several such stretches. But to count as hyperbolic it has to be larger in size than ε₂ in both, and no such range is 0.05 eV wide. Within that stretch it comes nearest at 2.85 eV, where ε is −2.6 + 19i along a, 4.1 + 21i along b and −4.0 + 21i along c."]}, "run_times": {"this_property": ["r²SCAN single point with independent-particle optics (16 atoms, 180 k-points, 251 bands, k·p interpolation between the k-points): 64 s on 16 vCPUs (AMD EPYC)."]}}